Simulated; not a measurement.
{"formula": "Zr2S", "space_group": "Pnnm", "property": "vacancy", "of": {"defect": "Zr vacancy", "site": ["Zr", "4g", 0.4247, 0.2511, 0], "charge": 0}, "method": {"name": "r²SCAN supercell, relaxed in a fixed cell", "program": "dft", "known_error": "In 25 pure metals the vacancy's energy was 0.3 eV from the measured one on average and up to 1.1 eV off; no alloy or metallic compound was checked, and of magnetic compounds only two oxides, whose O vacancies were 0.3 and 0.9 eV too high."}, "notes": ["It is in a supercell of 108 atoms that repeats every 10.6 Å.", "In the compound the chemical potential of Zr is at most its element's, and wherever it is lower, the vacancy costs less by as much.", "An element's sites are numbered in the order in which the structure lists them."], "structure": {"cell": {"a": 12.366, "b": 15.341, "c": 3.542}, "sites": [["Zr", "4g", 0.0335, 0.1095, 0], ["Zr", "4g", 0.0863, 0.5817, 0], ["Zr", "4g", 0.2981, 0.7043, 0], ["Zr", "4g", 0.3438, 0.475, 0], ["Zr", "4g", 0.3745, 0.9191, 0], ["Zr", "4g", 0.4247, 0.2511, 0], ["S", "4g", 0.0772, 0.2907, 0], ["S", "4g", 0.1808, 0.8483, 0], ["S", "4g", 0.2531, 0.0792, 0]], "relaxed_in": "r²SCAN", "starting_structure": "a calculated one from the Materials Project"}, "values": {"formation_energy_with_its_atom_put_in_its_element_eV": 1.71, "the_same_with_no_atom_moved_eV": 1.89, "element_as": "ω-Zr (space group P6/mmm, lower in r²SCAN than its usual form)", "change_of_net_moment_muB": 0.0}, "ground_state": {"method": "r²SCAN", "program": "dft", "energy_above_hull_meV_per_atom": 0, "magnetic_order": "none"}, "notes_on_the_results": {"notes": ["Of the sites that DFT relaxed, the cheapest is Zr6.", "Relaxing moves the nearest atoms: 4 S by 0.04 Å inwards on average; 4 Zr by 0.07 Å inwards on average.", "A learned potential (PET-OMat) gave DFT its first guesses, and found no other low minimum by pushing the atoms around this vacancy. Also relaxed: Zr3, 0.02 eV higher (its largest move is Zr's 0.08 Å); Zr5, 0.42 eV higher (its largest move is Zr's 0.12 Å); Zr2, 0.56 eV higher (its largest move is Zr's 0.13 Å); Zr1, 0.62 eV higher; Zr4, 0.66 eV higher. Part of that comparison is only on the relaxation's coarser k-points."]}, "run_times": {"this_property": ["The learned potential PET-OMat, relaxations of a supercell with a vacancy (107 atoms, 6 defect positions): 77 s on 16 vCPUs (AMD EPYC).", "r²SCAN relaxation in a fixed cell, 7 runs (8 k-points): from 79 s to 1.7 min (both of those: 107 atoms, 5 steps) on 16 vCPUs (AMD EPYC), summing to 11 min.", "r²SCAN single point, 21 runs: from 41 s (36 atoms, 216 k-points) to 8.8 min (107 atoms, 72 k-points) on 16 vCPUs (AMD EPYC), summing to 58 min.", "r²SCAN single point (36 atoms, 24 k-points): 36 s on 4 vCPUs (AMD EPYC).", "Together these used 19 vCPU-hours.", "Its runs, timed or not, include those on the perfect crystal, but not any shared ones behind its element's energy."]}}